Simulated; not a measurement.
{"material": "A stack of MoSe₂, MoSe₂ and WSe₂, from the bottom, stacked as AbA BaB AbA", "series": ["A stack of MoSe₂, MoSe₂ and WSe₂, from the bottom: the stacking changes"], "method": "Plane-wave PAW DFT in VASP, with static nuclei and a dipole correction, for a free-standing stack. It's relaxed in r²SCAN+rVV10 at 380 eV and 12×12 k-points, and again in each of rev-vdW-DF2, optB86b-vdW and LDA, on that method's own lattice. The layers are strained to one lattice, at which their tensions cancel, so there is no moiré. HSE06-D3(BJ) gives single points on the r²SCAN+rVV10 structures, at 350 eV and 9×9 k-points. Levels are generalised Kohn–Sham ones, on the mesh and the lines of symmetry, or for HSE06 on its mesh and at the main method's edges and valleys. Spin–orbit coupling is left out unless it's named, and starts with spin were tried in r²SCAN+rVV10. Each layer's type of structure is assumed, and it may never have been made in that form. The stacking is chosen, and keeps its threefold symmetry. It needn't be the lowest. The FFT grids are set by hand, so that compared runs share them, and VASP warns wherever one is under its accurate size.", "definitions": "A stacking's letters are its planes' sites from the bottom, with capitals for the anions and a space between layers. Two layers are parallel if the sites run the same way from the first plane of each to its second. The binding energy is against the layers alone on the same lattice, per area of one interface, and a spacing is between the facing planes of atoms. The potential's step is the electrostatic potential in the vacuum above less that below, and so is positive where the dipole points up. An electron's vacuum level is that much higher below than above. The polarisation is the dipole per area, which is ε₀ times the step. The moved electrons are those that cross the middle of a gap as the layers are put together.", "known_errors": ["Against measurements, r²SCAN+rVV10's mean absolute error, as a share of their mean, is 16% for the steps of BN's and four dichalcogenides' parallel stacks of 2 to 6 layers (chiefly Wang et al., arXiv:2108.07659, and Cao et al., arXiv:2407.20303; 14 values, mostly too low; 18% in changes between like cases, with 13 of 16 the right way; mark met); 0.3% for hexagonal layers' lattice constants, against their bulk crystals' (11 values, mostly too high; 2.2% in changes between like cases, with 53 of 53 the right way; mark met); 1.6% for the distances between layers' middles, against their bulk crystals' (13 values, mostly too high; 3.4% in changes between like cases, with 67 of 67 the right way; mark met). The marks are our own, and were set beforehand.", "r²SCAN+rVV10's steps are 10% off measured ones in bilayers and 20% in thicker stacks, for BN and dichalcogenides. It puts MoS₂'s above those of WS₂, MoSe₂ and WSe₂, where the one study of all four puts it lowest.", "The LDA has no long-range dispersion. Its binding energies in an early sample of bilayers differ from r²SCAN+rVV10's by 34% (144 cases, mostly below, and 50% at worst).", "Band edges and gaps weren't checked against measurements. These methods' gaps, HSE06's included, are usually under a free layer's quasiparticle gap."], "layers": [{"layer": "MoSe₂", "structure": "trigonal prismatic (H)", "r²SCAN+rVV10": {"own_lattice_constant_A": 3.302, "strain_percent": 0.01, "size_of_its_own_step_V": 0.0}}, {"layer": "WSe₂", "structure": "trigonal prismatic (H)", "r²SCAN+rVV10": {"own_lattice_constant_A": 3.303, "strain_percent": -0.02, "size_of_its_own_step_V": 0.0}}], "each_layer_against_the_one_below": ["antiparallel", "antiparallel"], "lattice_constant_A": {"r²SCAN+rVV10": 3.303, "rev-vdW-DF2": 3.296, "optB86b-vdW": 3.293, "LDA": 3.247}, "binding_energy_meV_per_A2": {"r²SCAN+rVV10": 22.09, "LDA": 13.64}, "spacings_from_the_bottom_A": {"r²SCAN+rVV10": [3.252, 3.258], "rev-vdW-DF2": [3.163, 3.169], "optB86b-vdW": [3.173, 3.18], "LDA": [3.051, 3.06]}, "potential's_step_mV": {"r²SCAN+rVV10": 35.2, "rev-vdW-DF2": 40.0, "optB86b-vdW": 39.5, "LDA": 44.9, "HSE06-D3(BJ)": 28.0}, "methods_agree_on_its_sign": "yes", "polarisation_pC_per_m": {"r²SCAN+rVV10": 0.312, "rev-vdW-DF2": 0.354, "optB86b-vdW": 0.35, "LDA": 0.398, "HSE06-D3(BJ)": 0.248}, "electrons_moved_up_across_each_gap_1e12_per_cm2": {"r²SCAN+rVV10": [-0.1, -0.96]}, "gap_eV": {"r²SCAN+rVV10": 1.198, "rev-vdW-DF2": 1.019, "rev-vdW-DF2 with spin–orbit coupling": 0.887, "optB86b-vdW": 1.042, "LDA": 0.941, "HSE06": 1.61}, "valence_and_conduction_edges_against_the_vacuum_above_eV": {"r²SCAN+rVV10": [-5.222, -4.024], "rev-vdW-DF2": [-5.22, -4.201], "rev-vdW-DF2 with spin–orbit coupling": [-5.092, -4.205], "optB86b-vdW": [-5.184, -4.141], "LDA": [-5.181, -4.24], "HSE06": [-5.419, -3.809]}, "their_places": {"r²SCAN+rVV10": ["Γ, with 14%, 54% and 33% on the layers from the bottom", "0.53 of the way from Γ to K, with 38%, 54% and 8% on the layers from the bottom"], "rev-vdW-DF2 with spin–orbit coupling": ["K, with 0%, 2% and 98% on the layers from the bottom", "0.56 of the way from Γ to K, with 35%, 51% and 14% on the layers from the bottom"], "HSE06": ["Γ, with 12%, 52% and 36% on the layers from the bottom", "0.56 of the way from Γ to K, with 38%, 54% and 8% on the layers from the bottom"]}, "r²SCAN+rVV10_structure": {"cell_A": [[2.8601, -1.6513, 0.0], [2.8601, 1.6513, 0.0], [0.0, 0.0, 31.0]], "fractional_positions": {"Se": "0.0000 0.0000 0.2341; 0.0000 0.0000 0.3412; 0.3333 0.3333 0.4461; 0.3333 0.3333 0.5533; 0.0000 0.0000 0.6584; 0.0000 0.0000 0.7660", "Mo": "0.3333 0.3333 0.2876; 0.0000 0.0000 0.4997", "W": "0.3333 0.3333 0.7122"}}, "run_times": ["r²SCAN+rVV10 relaxation in VASP, 8 runs (3 atoms): 31 to 112 s each on 8 vCPUs (AMD EPYC).", "r²SCAN+rVV10 relaxation in VASP, 5 runs (3 to 9 atoms): 89 to 473 s each on 16 vCPUs (AMD EPYC, Intel Xeon).", "r²SCAN+rVV10 single point and bands in VASP (9 atoms): 250 s on 16 vCPUs (Intel Xeon).", "rev-vdW-DF2 relaxation in VASP, 11 runs (3 to 9 atoms): 29 to 280 s each on 8 vCPUs (AMD EPYC).", "rev-vdW-DF2 single point and bands in VASP (9 atoms): 171 s on 16 vCPUs (AMD EPYC).", "rev-vdW-DF2 single point and bands with spin–orbit coupling in VASP (9 atoms): 569 s on 32 vCPUs (AMD EPYC).", "optB86b-vdW relaxation in VASP, 11 runs (3 to 9 atoms): 61 to 522 s each on 8 vCPUs (AMD EPYC, Intel Xeon).", "optB86b-vdW single point and bands in VASP (9 atoms): 144 s on 16 vCPUs (AMD EPYC).", "LDA relaxation in VASP, 11 runs (3 to 9 atoms): 29 to 466 s each on 8 vCPUs (AMD EPYC).", "LDA single point and bands in VASP (9 atoms): 173 s on 16 vCPUs (AMD EPYC).", "r²SCAN+rVV10 single points with spin in VASP (9 atoms): 468 s on 16 vCPUs (Intel Xeon).", "r²SCAN+rVV10 single points of the layers, together and alone, in VASP (9 atoms): 208 s on 16 vCPUs (AMD EPYC).", "HSE06-D3(BJ) single point in VASP (9 atoms): 4,347 s on 32 vCPUs (AMD EPYC)."]}